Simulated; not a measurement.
{"material": "amorphous SiO₂/largely crystalline HfO₂ with an oxide layer of 50% Ca and 50% V", "family": "dipole layers between amorphous silica and largely crystalline hafnia", "design": {"dopant": "V", "codopant": "Ca", "share": 50}, "added_cations_1e14_per_cm2": {"Ca": 3.63, "V": 3.63}, "method": "Learned potentials made this structure. NEP89 quenched the two films, and PET-MAD relaxed them, and then, with every mass set to 25 u, melted the middle of the stack at 5000 K, held it at 3200 K for 4.5 ps, cooled it to 1400 K in 9 ps and then to 100 K, and relaxed it. r²SCAN at 500 eV (PAW, Γ point, dipole correction) then relaxed it for up to 12 steps, towards 0.12 eV/Å. Atoms tagged 0 stayed where the potentials put them, and those tagged 2 moved as one body. The undoped stacks' and crystalline oxides' values were calculated beforehand in the DFT code, with the same PAW files. A threshold shift is the vacuum step of a blank, which is the same stack with a layer of HfO₂, less this stack's.", "check_against_measurements": "This method missed its check: for six elements, differences between mean shifts were 0.32 V off, where 0.25 was allowed and predicting no change gives 0.44. That supports a large change's direction, and not its size. The other quantities are unchecked. No measured shift was compared for Ca. No measured shift was compared for V.", "limits": "There is no silicon channel, gate metal or fixed charge, and the layer was put at the interface by hand. The potentials have no explicit long-range electrostatics. PET-MAD's energies favour large dipoles more than r²SCAN's do, so it probably exaggerates differences between layers. The slab's free faces can set its gap. The melt's height is fixed by an assumed volume for each oxide, which the added thickness mostly repeats.", "note": "This is one small glass. Its step scatters from glass to glass by 0.6 to 1.2 V, depending on the layer, so only the mean of many is a prediction. A state's shares are as the DFT code divides it among the atoms, and another division would give other shares.", "zero_of_the_shifts": "The blank only adds HfO₂ to HfO₂, which should shift nothing, yet its vacuum step lies 0.26 ± 0.05 V from that of the stack with no layer, for an unknown cause. So the zero of these shifts is unsure by about that much, and those from the blank were mostly more negative than the measured ones.", "threshold_shift_of_all_cells_V": {"mean": -0.454, "standard_error": 0.074, "cells": 126, "mean_from_the_stack_with_no_layer": -0.197}, "r2SCAN": {"vacuum_step_hafnia_less_silica_eV": -1.967, "slab_gap_eV": 2.341, "highest_filled_state_shares": {"Si": 0.03, "O": 0.94, "Hf": 0.01, "Ca": 0.01, "V": 0.01}, "lowest_empty_state_shares": {"Si": 0.0, "O": 0.26, "Hf": 0.02, "Ca": 0.0, "V": 0.71}, "threshold_shift_V": 0.594, "largest_force_left_eV_per_angstrom": 0.095, "dopants": {"Ca": {"effective_coordination_number": 4.95, "oxygen_bond_angstrom": 2.362, "share_of_its_oxygens_on_Si": 0.38, "share_of_its_oxygens_on_Hf": 0.71}, "V": {"effective_coordination_number": 3.74, "oxygen_bond_angstrom": 1.712, "share_of_its_oxygens_on_Si": 0.27, "share_of_its_oxygens_on_Hf": 0.33}}, "Si_O_Si_bridges": 42, "oxygens_on_one_Si": 12, "O_O_bonds": 0}, "structure_from_the_learned_potentials": {"cell_angstrom": [10.5, 10.5, 29.0], "elements": "Si Si Si O Si O Si O O O O Si Si Si Si O O Si O Si Si O O Si O Si O O Si O O Si O Si O Si Si O Si Si Si O O O O O O O O Si O O O O Si O O O O O O O O O O O O O O O O O O Hf Hf O O O O O O O O O Hf O O O O O O O O Hf O O O Hf O Hf O O Hf O Hf Hf Hf O O O Hf O O Hf Hf O O Hf O O Hf Hf O O O Hf Hf O O Hf Hf O Hf O O O O Hf Hf O O Hf O O O Ca V O O Ca O O O O O O Ca O V O V O V Ca O O", "tags": "1011110001110111010111011010011010000100011100000101010010010000010101112111121121112221222121112212112211222222221122221121211112112121121212211111111111111111111111", "positions_angstrom": [[1.652, 4.948, 14.651], [4.583, 10.281, 6.036], [4.484, 6.15, 10.441], [10.448, 9.018, 9.865], [8.421, 3.409, 16.455], [8.231, 4.236, 10.041], [7.96, 3.932, 8.422], [3.571, 0.845, 5.278], [2.392, 4.998, 7.54], [8.702, 4.223, 15.023], [5.678, 6.823, 9.545], [0.579, 7.608, 14.81], [2.43, 1.911, 5.795], [2.333, 1.102, 10.944], [4.648, 2.955, 10.441], [3.175, 0.449, 9.726], [4.439, 0.126, 7.639], [8.633, 5.598, 14.086], [9.932, 1.533, 7.294], [8.25, 5.509, 11.103], [10.154, 0.02, 10.409], [4.453, 6.807, 11.899], [4.771, 2.489, 8.817], [0.667, 10.215, 13.072], [4.713, 4.538, 10.5], [3.667, 1.329, 8.441], [3.115, 6.409, 9.637], [2.744, 3.464, 5.367], [8.448, 7.494, 6.593], [5.379, 0.599, 13.672], [2.063, 0.257, 12.334], [3.612, 7.319, 6.323], [0.752, 4.363, 13.518], [7.721, 10.218, 5.855], [0.664, 5.128, 5.674], [2.115, 6.365, 8.372], [6.062, 6.389, 8.062], [0.826, 1.163, 10.306], [2.249, 4.91, 5.915], [8.604, 1.15, 8.148], [9.87, 1.815, 5.691], [3.181, 2.487, 11.127], [0.834, 8.699, 13.603], [9.007, 6.78, 10.396], [9.361, 3.34, 5.353], [0.924, 1.578, 5.226], [7.606, 2.42, 7.963], [9.434, 7.773, 7.871], [8.337, 8.736, 5.553], [9.999, 7.522, 9.348], [4.711, 6.505, 7.202], [5.857, 2.227, 11.264], [7.852, 10.403, 7.467], [9.936, 10.362, 12.014], [9.651, 4.77, 6.097], [9.295, 4.494, 7.67], [0.699, 6.486, 9.109], [6.132, 10.405, 5.509], [3.072, 6.178, 5.267], [0.609, 8.466, 16.208], [4.128, 8.732, 5.737], [7.008, 7.414, 7.287], [8.808, 6.131, 5.763], [6.715, 4.896, 8.051], [2.352, 7.602, 7.333], [0.306, 0.622, 14.353], [8.712, 0.802, 5.111], [1.837, 6.592, 14.684], [2.51, 1.845, 7.422], [8.907, 0.736, 9.674], [9.692, 6.762, 14.574], [8.931, 5.033, 12.54], [8.689, 1.699, 23.815], [3.247, 7.086, 19.703], [8.585, 0.073, 19.754], [1.762, 2.025, 16.689], [4.447, 0.022, 18.15], [8.659, 3.45, 21.861], [9.422, 2.13, 16.478], [3.891, 7.679, 17.813], [1.004, 8.685, 23.889], [9.984, 5.274, 20.217], [7.424, 4.988, 19.919], [1.571, 6.737, 18.643], [4.814, 5.187, 22.345], [8.693, 8.692, 23.825], [8.656, 10.439, 21.869], [6.494, 0.118, 16.383], [5.933, 3.441, 22.049], [3.443, 1.692, 23.827], [8.662, 6.95, 21.86], [4.575, 8.68, 20.133], [0.689, 6.944, 22.06], [3.47, 3.335, 19.766], [2.104, 1.744, 19.614], [1.712, 10.22, 18.075], [3.445, 8.683, 23.815], [7.403, 6.941, 23.441], [0.038, 3.353, 18.716], [10.069, 5.196, 22.346], [4.679, 3.132, 18.124], [7.923, 1.586, 13.531], [7.398, 3.445, 23.441], [3.41, 6.921, 21.867], [8.487, 6.733, 19.779], [3.138, 10.465, 19.68], [10.069, 8.69, 22.358], [3.404, 10.444, 21.87], [3.404, 3.432, 21.861], [3.443, 5.178, 23.821], [10.07, 1.693, 22.353], [1.002, 1.694, 23.884], [1.0, 5.193, 23.879], [7.401, 10.443, 23.449], [5.637, 8.744, 18.234], [6.895, 2.921, 16.746], [0.681, 3.443, 22.063], [2.154, 10.439, 23.459], [6.254, 8.688, 23.873], [0.682, 10.44, 22.075], [0.402, 5.197, 18.017], [8.784, 3.525, 19.76], [6.248, 5.192, 23.87], [9.648, 6.958, 18.13], [8.69, 5.2, 23.812], [3.164, 3.468, 16.593], [5.953, 1.512, 18.088], [2.376, 4.261, 18.356], [7.513, 2.02, 19.273], [2.153, 6.935, 23.452], [0.517, 8.542, 18.453], [1.974, 8.737, 20.015], [4.812, 1.692, 22.351], [9.596, 8.71, 20.117], [6.25, 1.698, 23.874], [9.848, 1.585, 20.242], [6.836, 10.184, 18.978], [4.821, 8.687, 22.348], [0.556, 1.529, 18.168], [5.928, 10.442, 22.065], [6.831, 6.011, 11.642], [2.153, 3.439, 23.45], [5.935, 6.937, 22.05], [4.269, 5.265, 20.132], [6.439, 8.426, 12.901], [2.061, 10.413, 15.85], [4.564, 6.984, 16.083], [6.789, 7.362, 19.032], [4.655, 1.633, 20.212], [6.225, 5.046, 18.025], [3.052, 4.148, 14.768], [9.682, 10.376, 18.059], [1.04, 4.738, 16.203], [4.088, 9.446, 15.477], [5.894, 3.299, 13.766], [4.472, 5.377, 16.61], [8.718, 0.259, 15.495], [7.151, 6.174, 14.188], [5.955, 6.926, 12.963], [4.652, 6.938, 14.427], [6.333, 1.99, 13.006], [4.259, 1.646, 15.938], [5.074, 0.29, 15.343], [9.908, 2.745, 13.541], [8.685, 4.506, 17.648], [6.085, 7.568, 16.533]]}, "structure_after_r2SCAN": {"cell_angstrom": [10.5, 10.5, 29.0], "elements": "Si Si Si O Si O Si O O O O Si Si Si Si O O Si O Si Si O O Si O Si O O Si O O Si O Si O Si Si O Si Si Si O O O O O O O O Si O O O O Si O O O O O O O O O O O O O O O O O O Hf Hf O O O O O O O O O Hf O O O O O O O O Hf O O O Hf O Hf O O Hf O Hf Hf Hf O O O Hf O O Hf Hf O O Hf O O Hf Hf O O O Hf Hf O O Hf Hf O Hf O O O O Hf Hf O O Hf O O O Ca V O O Ca O O O O O O Ca O V O V O V Ca O O", "tags": "1011110001110111010111011010011010000100011100000101010010010000010101112111121121112221222121112212112211222222221122221121211112112121121212211111111111111111111111", "positions_angstrom": [[1.913, 5.118, 14.449], [4.583, 10.281, 6.036], [4.486, 6.173, 10.415], [10.468, 9.044, 9.858], [8.667, 3.598, 16.357], [8.291, 4.223, 10.029], [7.96, 3.932, 8.422], [3.571, 0.845, 5.278], [2.392, 4.998, 7.54], [8.906, 4.358, 14.907], [5.69, 6.848, 9.54], [0.775, 7.724, 14.702], [2.43, 1.911, 5.795], [2.36, 1.149, 10.903], [4.669, 2.992, 10.412], [3.188, 0.445, 9.72], [4.439, 0.126, 7.639], [8.804, 5.745, 14.002], [9.932, 1.533, 7.294], [8.311, 5.513, 11.056], [10.179, 0.054, 10.384], [4.503, 6.797, 11.885], [4.771, 2.489, 8.817], [0.72, 10.321, 13.019], [4.703, 4.57, 10.436], [3.667, 1.329, 8.441], [3.112, 6.452, 9.636], [2.744, 3.464, 5.367], [8.448, 7.494, 6.593], [5.7, 0.618, 13.609], [2.119, 0.348, 12.309], [3.612, 7.319, 6.323], [1.006, 4.497, 13.343], [7.721, 10.218, 5.855], [0.664, 5.128, 5.674], [2.115, 6.365, 8.372], [6.062, 6.389, 8.062], [0.85, 1.203, 10.272], [2.249, 4.91, 5.915], [8.604, 1.15, 8.148], [9.87, 1.815, 5.691], [3.208, 2.525, 11.089], [0.891, 8.801, 13.486], [8.979, 6.825, 10.358], [9.361, 3.34, 5.353], [0.924, 1.578, 5.226], [7.606, 2.42, 7.963], [9.434, 7.773, 7.871], [8.337, 8.736, 5.553], [10.011, 7.55, 9.338], [4.711, 6.505, 7.202], [5.908, 2.32, 11.235], [7.852, 10.403, 7.467], [9.972, 10.444, 11.992], [9.651, 4.77, 6.097], [9.295, 4.494, 7.67], [0.698, 6.495, 9.111], [6.132, 10.405, 5.509], [3.072, 6.178, 5.267], [0.9, 8.591, 16.085], [4.128, 8.732, 5.737], [7.008, 7.414, 7.287], [8.808, 6.131, 5.763], [6.715, 4.896, 8.051], [2.352, 7.602, 7.333], [0.421, 0.752, 14.294], [8.712, 0.802, 5.111], [2.05, 6.757, 14.477], [2.51, 1.845, 7.422], [8.915, 0.753, 9.674], [9.892, 6.858, 14.529], [9.095, 5.147, 12.469], [9.003, 1.912, 23.632], [3.53, 7.293, 19.534], [8.88, 0.272, 19.587], [2.003, 2.235, 16.518], [4.708, 0.233, 17.989], [8.973, 3.662, 21.678], [9.674, 2.328, 16.418], [4.174, 7.898, 17.658], [1.318, 8.898, 23.705], [10.286, 5.489, 20.041], [7.724, 5.196, 19.76], [1.861, 6.938, 18.475], [5.127, 5.4, 22.162], [9.006, 8.904, 23.641], [8.97, 10.651, 21.686], [6.726, 0.303, 16.335], [6.247, 3.653, 21.865], [3.757, 1.904, 23.644], [8.976, 7.162, 21.676], [4.863, 8.889, 19.955], [1.003, 7.156, 21.876], [3.736, 3.548, 19.572], [2.402, 1.951, 19.442], [1.974, 10.432, 17.905], [3.758, 8.895, 23.632], [7.717, 7.153, 23.258], [0.349, 3.566, 18.564], [10.383, 5.408, 22.163], [4.911, 3.32, 17.926], [8.135, 1.799, 13.392], [7.711, 3.657, 23.258], [3.724, 7.133, 21.684], [8.775, 6.943, 19.604], [3.402, 10.665, 19.504], [10.383, 8.903, 22.175], [3.717, 10.657, 21.687], [3.718, 3.644, 21.678], [3.756, 5.391, 23.638], [10.383, 1.905, 22.17], [1.316, 1.906, 23.7], [1.313, 5.406, 23.696], [7.714, 10.655, 23.266], [5.936, 8.967, 18.081], [7.153, 3.111, 16.683], [0.995, 3.655, 21.879], [2.468, 10.651, 23.275], [6.567, 8.901, 23.69], [0.996, 10.653, 21.892], [0.695, 5.397, 17.841], [9.085, 3.733, 19.587], [6.562, 5.404, 23.687], [9.928, 7.159, 17.96], [9.003, 5.412, 23.629], [3.414, 3.669, 16.396], [6.217, 1.722, 18.041], [2.649, 4.485, 18.188], [7.824, 2.203, 19.17], [2.466, 7.147, 23.269], [0.799, 8.733, 18.277], [2.265, 8.941, 19.845], [5.126, 1.905, 22.168], [9.903, 8.911, 19.952], [6.564, 1.91, 23.691], [10.165, 1.776, 20.059], [7.095, 10.384, 18.903], [5.134, 8.899, 22.165], [0.808, 1.732, 17.993], [6.242, 10.654, 21.881], [6.852, 5.857, 11.608], [2.467, 3.651, 23.267], [6.249, 7.15, 21.867], [4.578, 5.474, 19.939], [6.614, 8.412, 12.516], [2.314, 10.633, 15.667], [4.832, 7.196, 15.965], [7.07, 7.579, 18.889], [4.985, 1.864, 20.017], [6.447, 5.285, 17.922], [3.332, 4.353, 14.571], [9.931, 10.556, 17.87], [1.331, 4.904, 16.019], [4.326, 9.574, 15.411], [6.024, 3.339, 13.772], [4.707, 5.585, 16.471], [8.915, 0.48, 15.447], [7.334, 6.347, 14.09], [6.073, 6.969, 12.824], [4.838, 7.185, 14.31], [6.511, 2.098, 12.929], [4.422, 1.794, 15.705], [5.303, 0.425, 15.273], [10.109, 2.937, 13.336], [8.98, 4.714, 17.515], [6.372, 7.741, 16.398]]}, "run_times": ["melt and quench of 2 cells with the learned potential PET-MAD, 64 runs (166 atoms): 2,355 to 5,177 s each on 4 vCPUs (AMD EPYC, Intel Xeon).", "r²SCAN relaxation, 128 runs (166 atoms): 123 to 894 s each on 16 vCPUs (AMD EPYC, Intel Xeon).", "HSE06 single point, 4 runs (166 atoms): 862 to 1,132 s each on 16 vCPUs (Intel Xeon)."]}